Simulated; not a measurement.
{"formula": "Ga2GeS", "space_group": "I-42d", "property": "Bader charges", "method": {"name": "r²SCAN, with Bader's analysis of the density", "program": "our DFT code", "known_error": "In our tests on over 100 crystals, our DFT code's and VASP's mean charges of an element differed by 0.01 e in the median, and by about 0.3 e at most, in perchlorates, where our DFT code's match a calculation with all the electrons."}, "notes": ["A Bader charge is not an oxidation state: in a salt it's usually smaller, and in an alloy it also counts how the atoms share the space.", "Our own script averages the atoms' charges, and gives any maximum of the density on a bond between two like atoms of a non-metal or metalloid to those atoms.", "The remaining notes are on the crystal's structure and ground state.", "The gap in r²SCAN is typically 20 to 30% too narrow, by our tests."], "structure": {"cell": {"a": 5.582, "c": 11.331}, "sites": [["Ga", "8d", 0.2438, 0.25, 0.125], ["Ge", "4a", 0, 0, 0], ["S", "4b", 0, 0, 0.5]], "relaxed_in": "r²SCAN", "starting_structure": "a calculated one from the Alexandria database"}, "values": {"mean_charges_e": {"Ga": 0.69, "Ge": -0.42, "S": -0.97}, "mean_basin_volumes_Å3": {"Ga": 17.5, "Ge": 26.0, "S": 27.2}}, "ground_state": {"method": "r²SCAN", "program": "our DFT code", "energy_above_hull_meV_per_atom": 11, "magnetic_order": "none"}, "run_times": {"this_property": ["Our DFT code, r²SCAN single point with Bader charges (8 atoms, 245 k-points): 11 s on 4 vCPUs (AMD EPYC)."]}}